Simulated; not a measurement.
{"step": "CH3NH2* → CH2NH2* + H*", "face": "HfN(100)", "about": "Part of a network of reactions for the thermal atomic layer deposition of HfN on itself. The slab was cut from the crystal at rev-vdW-DF2's lattice (a = 4.529 Å), and is 6.9 Å thick, with its lowest 50% of atoms held and Hf and N outermost. In rev-vdW-DF2 it had the lowest surface energy of 6 endings with the film's own formula, of 6 low-index faces that aren't polar, each in its smallest cell. In rev-vdW-DF2's tests of this slab with Cl, CO and an adatom, a finer k-mesh than the energies' moved an energy of adsorption by up to 0.02 eV (1.1%), a wider cell (where the site was the same) by 0.01 eV (0.6%), and more held layers by 0.07 eV (3.0%), where the percentages are of those energies' mean size. Its low work function can bring the program's warning of density in the vacuum, but 7.5 Å more vacuum moved the energies of NH₃, NH₂ and Br by at most 0.001 eV (0.1% of their binding). Vibrations are taken on a rigid slab, so by the reduced mass the stretch of a bond to one of its N, other than H's, can be a quarter or more too low.", "method": "Plane-wave PAW DFT in our DFT code. rev-vdW-DF2 made the structures and vibrations, from starts that learned potentials proposed, and r²SCAN+rVV10, optB88-vdW and RPBE are single points on those structures. optB88-vdW is close kin to rev-vdW-DF2, so their agreement shows little, and RPBE has no dispersion, so it binds large fragments too weakly. A star marks what is adsorbed. Each fragment is alone in its cell on a clean face, where a film that grows is crowded and rough. Energies are electronic, with no zero-point energy unless they say so. The slab is Hf40N40, with its lowest 40 atoms held, in a cell of 1.03 nm² by 25 Å, with a dipole correction. Its k-mesh is 2×2 shifted for structures and 3×3 for energies, which are extrapolated from a Gaussian smearing of 0.2 eV. Each energy had a search for lower electronic states. rev-vdW-DF2's also tested for a magnet, and the other methods have spin only where it found one. Wavenumbers are with the slab held still, so by the reduced mass the stretch of a bond to one of its atoms is too low, by up to about half where that atom is much the lighter. Reactants and products are each at their lowest found, and apart, from runs that aren't among those timed here. Free molecules and solids were relaxed in rev-vdW-DF2 too, in cells and meshes of their own, and each method has one cutoff for them and the slab. Atoms count as bonded within 1.22 times the sum of their covalent radii plus 0.1 Å, and hollows of different stacking aren't told apart.", "search": "The learned potential PET-MAD began 18 scans and 40 guesses with the bonds half made, and refined the lowest, which it also tried at 24 other places. Another learned potential climbed from 32 copies of the lowest tops. DFT tried 2 of the lowest paths, and a lower one may exist. Moves between sites and conformers are taken to be faster than the step. One calculator jumped between all these structures, which is the likely cause of any warning on its trajectory's energy.", "known_errors": ["Against 15 barriers of small molecules on Ru, Rh, Ir and NiAl, derived from measurements (three are those of functionals that match molecular beams, one of them RPBE), the mean absolute error was 0.41 eV (46% of the mean size) in rev-vdW-DF2, 0.50 (55%) in r²SCAN+rVV10, 0.35 (39%) in optB88-vdW and 0.16 (18%) in RPBE. On average rev-vdW-DF2 put the 7 from the gas 0.56 eV (77%) too low, the 5 splittings on the surface 0.29 eV (31%) too low and the 3 recombinations 0.28 eV (22%) too high. In rev-vdW-DF2, 29 differences between them of over 0.2 eV (0.87 on average) were 58% off, and 86% had the right sign. So rev-vdW-DF2 missed our pass mark (0.2 eV and 25%, with differences under 50% off and 85% right in sign). RPBE met it. Trends between faces are barely tested. No measured case had a halogen, a precursor or a large ligand, or was on Mo or a silicide.", "A random 162 steps were searched again on PET-MAD alone, about three times as hard and from another seed. In rev-vdW-DF2 its top was over 0.1 eV lower (about 14% of a typical barrier) in 24, and that much higher in 11. Only 10 of the lower ones were converged saddles that lead to the products, and those were at most 0.5 eV lower.", "As a test of the program alone, VASP made r²SCAN+rVV10 single points on the same structures for 1099 steps of smaller fragments without spin. Its barriers differed from our DFT code's by a mean 0.004 eV (0.6% of their mean size), and by at most 0.03."], "outcome": "The top is a saddle that was converged on DFT's forces, with a negative curvature along its mode. DFT relaxations from its two sides gave the structures before and after it. Those could stop at 0.05 eV/Å, so either may be a shelf and no true minimum.", "top_above_the_reactants_eV": {"rev-vdW-DF2": 1.42, "r²SCAN+rVV10": 1.38, "optB88-vdW": 1.41, "RPBE": 1.61, "range": "0.23 eV, 16% of their mean size (0.04 eV without RPBE)"}, "top_above_the_free_molecule_eV": {"rev-vdW-DF2": 0.21, "r²SCAN+rVV10": 0.04, "optB88-vdW": 0.14, "RPBE": 1.05, "range": "1.01 eV, 281% of their mean size (0.17 eV without RPBE)", "signs": "agree"}, "reaction_energy_eV": {"rev-vdW-DF2": -0.07, "r²SCAN+rVV10": -0.39, "optB88-vdW": -0.23, "RPBE": -0.11, "range": "0.32 eV, 160% of their mean size (0.32 eV without RPBE)", "signs": "agree"}, "rates": {"about": "By transition-state theory, at kT/h over the highest in free energy of the top and the two sides, with no tunnelling, diffusion or count of equivalent paths. Where two fragments meet, a constant is per site, and is to be multiplied by both coverages. The adsorbate's atoms vibrate harmonically on a rigid slab, with imaginary modes and those under 50 cm⁻¹ raised to that, which understates the entropy of what is loosely bound.", "°C": [200, 300, 400], "forward": {"rev-vdW-DF2_zero_point_change_to_the_top_eV": -0.19, "rev-vdW-DF2_prefactor_over_the_top_at_300_°C_per_s": "5.2e+11", "log10_rate_constant_per_s": {"rev-vdW-DF2": [-1.4, 0.9, 2.5], "r²SCAN+rVV10": [-1.0, 1.3, 2.9], "optB88-vdW": [-1.3, 1.0, 2.6], "RPBE": [-3.4, -0.7, 1.1], "range": [2.4, 2.0, 1.8], "range_without_RPBE": [0.4, 0.4, 0.4]}}, "backward": {"rev-vdW-DF2_zero_point_change_to_the_top_eV": 0.0, "rev-vdW-DF2_prefactor_over_the_top_at_300_°C_per_s": "5.1e+12", "log10_rate_constant_per_s": {"rev-vdW-DF2": [-3.2, -0.4, 1.6], "r²SCAN+rVV10": [-6.1, -2.8, -0.5], "optB88-vdW": [-4.7, -1.7, 0.5], "RPBE": [-5.5, -2.3, -0.1], "range": [2.9, 2.4, 2.1], "range_without_RPBE": [2.9, 2.4, 2.1]}}, "from_the_gas": {"about": "Of an ideal gas that is trapped at every collision, and then either leaves or takes this step, on 15 sites a nm².", "collisions_per_site_and_s_at_10_Pa": [14000.0, 13000.0, 12000.0], "log10_chance_per_collision": {"rev-vdW-DF2": [-5.8, -5.5, -5.3], "r²SCAN+rVV10": [-4.0, -4.0, -4.0], "optB88-vdW": [-5.0, -4.9, -4.7], "RPBE": [-14.8, -12.9, -11.6], "range": [10.8, 8.9, 7.6], "range_without_RPBE": [1.8, 1.5, 1.3]}}}, "in_rev-vdW-DF2": {"apart": {"CH3NH2*": "N to 1 Hf", "CH2NH2*": "C to 1 Hf; N to 1 Hf", "H*": "H to 1 Hf"}, "along_the_path": {"before": {"eV_against_the_top_on_the_structures_mesh": -1.37, "parting_C1–H3_Å": 1.1, "bonded": "N to 1 Hf"}, "top": {"eV_against_the_top_on_the_structures_mesh": 0.0, "parting_C1–H3_Å": 1.58, "bonded": "C to 1 Hf; H to 1 Hf; N to 1 Hf"}, "after": {"eV_against_the_top_on_the_structures_mesh": -1.58, "parting_C1–H3_Å": 3.51, "bonded": "C to 1 Hf; H to 1 Hf; N to 1 Hf"}}, "at_the_top": {"bonds_to_the_slab_Å": {"C1–Hf(s)": [2.53], "H3–Hf(s)": [2.01], "N5–Hf(s)": [2.42]}, "own_bonds_Å": {"C1–H2": 1.11, "C1–H4": 1.1, "C1–N5": 1.49, "N5–H6": 1.03, "N5–H7": 1.03}, "bader_charge_e": -0.59, "bader_charges_e": {"C1": 0.04, "H2": -0.0, "H3": -0.24, "H4": -0.01, "N5": -1.05, "H6": 0.34, "H7": 0.32}, "work_function_eV": {"clean": 2.87, "with_it": 2.69}, "d_band_centre_of_the_bonded_atoms_when_clean_eV": 1.44, "largest_move_of_a_slab_atom_Å": 0.18, "wavenumbers_cm-1": "1149i 131 161 206 302 365 539 689 832 943 982 1024 1163 1245 1325 1424 1549 2873 2968 3212 3345", "structure_Å": "C1 0.00 0.00 2.35; H2 1.07 0.27 2.23; H3 -0.95 -1.08 1.68; H4 -0.13 -0.49 3.32; N5 -0.80 1.25 2.24; H6 -0.60 1.89 3.02; H7 -1.79 0.98 2.34; Hf(s) 0.17 -0.99 0.02; Hf(s) -0.76 2.04 -0.05"}}, "notes": ["No barrier was sought between the gas and its adsorbed state."], "run_times": ["a search for a fragment's poses with the learned potential PET-MAD (87 atoms): 178 s on 16 vCPUs (AMD EPYC).", "a search for a step's saddles with the learned potential PET-MAD (87 atoms): 908 s on 16 vCPUs (AMD EPYC).", "rev-vdW-DF2 search for a saddle and its ends in our DFT code, with the learned potential PET-MAD choosing the steps (87 atoms): 1,434 s on 16 vCPUs (Intel Xeon).", "rev-vdW-DF2 relaxation of a slab in our DFT code (80 atoms): 41 s on 16 vCPUs (AMD EPYC).", "rev-vdW-DF2 single point on a slab in our DFT code, with a search for lower electronic states, 3 runs (80 to 87 atoms): 50 to 641 s each on 16 vCPUs (AMD EPYC, Intel Xeon).", "r²SCAN+rVV10 single point on a slab in our DFT code, with a search for lower electronic states, 2 runs (80 to 87 atoms): 185 to 438 s each on 16 vCPUs (AMD EPYC, Intel Xeon).", "optB88-vdW single point on a slab in our DFT code, with a search for lower electronic states, 2 runs (80 to 87 atoms): 68 to 90 s each on 16 vCPUs (AMD EPYC).", "RPBE single point on a slab in our DFT code, with a search for lower electronic states, 2 runs (80 to 87 atoms): 54 to 60 s each on 16 vCPUs (AMD EPYC).", "searches for saddles and their ends with a learned potential, and not DFT (87 atoms): 11 s on one shared H100.", "rev-vdW-DF2 force constants of an adsorbate by finite differences in our DFT code, 2 runs (87 atoms): 829 to 931 s each on 16 vCPUs (AMD EPYC, Intel Xeon)."]}